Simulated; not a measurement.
{"formula": "UCm2N4", "space_group": "Pbam", "property": "effective masses", "method": {"name": "r²SCAN without spin–orbit coupling or phonons, as the bare bands' conductivity masses, averaged over each edge's carriers at 300 K", "program": "The DFT code and BoltzTraP2 26.3.1", "known_error": "We have no test on magnets or on bands as narrow as its electrons', whose masses depend strongly on the functional, and whose real carriers often hop as small polarons."}, "notes": ["A carrier's mass is the harmonic mean over directions.", "The distance to the next band is the least at one k-point, among the states within 0.1 eV of the edge.", "The moments are held in their order, which a real crystal may have lost at 300 K. Another order, even of nearly the same energy, can halve or double a heavy mass.", "In reality an actinide's 5f bands are much changed by spin–orbit coupling and by correlation, which are left out, so the figures for any edge that is made of them are only a rough guide.", "The remaining notes are on the crystal's structure and ground state.", "Nearly all the compounds of Cm from which the hull is built are copies of like elements' compounds, so a missing competing phase is likelier than usual.", "In our tests against measurement, r²SCAN bound U₂N₃ too strongly, by 0.12 to 0.15 eV per atom, though it had UN's formation energy right.", "The gap in r²SCAN is typically 20 to 30% too narrow, by our tests.", "With spin–orbit coupling a gap in r²SCAN is usually too narrow, so it needn't be nearer the real one than the gap without.", "r²SCAN can choose the wrong magnetic order, or give one to a crystal that really has none."], "caution": "Some of these results are doubtful; see the notes after them.", "values": {"electron_mass_mₑ": 3.7, "electron_masses_by_direction_mₑ": {"along a": 2.6, "along c": 2.8, "along b": 19}, "electron_density_of_states_mass_mₑ": 6.1, "effective_density_of_conduction_states_at_300_K_per_cm3": 3.8e+20, "distance_to_the_next_conduction_band_of_its_spin_eV": 0.0, "hole_mass_mₑ": 1.6, "hole_masses_by_direction_mₑ": {"along b": 1.4, "along a": 1.5, "along c": 2.2}, "hole_density_of_states_mass_mₑ": 2.0, "effective_density_of_valence_states_at_300_K_per_cm3": 7.4e+19, "distance_to_the_next_valence_band_of_its_spin_eV": 0.0}, "structure": {"cell": {"a": 5.889, "b": 9.944, "c": 3.57}, "sites": [["U", "2a", 0, 0, 0], ["Cm", "4h", 0.0608, 0.3231, 0.5], ["N", "4g", 0.1409, 0.8094, 0], ["N", "4h", 0.2288, 0.0427, 0.5]], "relaxed_in": "r²SCAN", "starting_structure": "a guess, made by putting other elements into another crystal's structure, with its cell estimated from like compounds, by learned potentials and a fit to DFT's volumes"}, "ground_state": {"method": "r²SCAN", "program": "dft", "energy_above_hull_meV_per_atom": 0, "magnetic_order": "antiferromagnetic"}, "notes_on_the_results": {"notes": ["Two bands of one spin meet at the conduction bottom, to within 5 meV.", "The gap of these bands, 1.29 eV, is well under HSE06's, 2.28, so their edges may be other states than the real ones, or have other shapes.", "The magnetic cell is twice as large as the crystal's primitive cell. That folds the bands, so the next band can be the same one, brought from another wavevector.", "The remaining notes are on the crystal's structure and ground state.", "The ground state's band edges weren't searched for again with spin–orbit coupling, so its gap with that may be too wide."]}, "run_times": {"this_property": ["r²SCAN single point with band energies, 8 runs (28 atoms, 90 k-points, spin-polarised): from 70 s (bands at 17 k-points) to 5.4 min (bands at 249 k-points) on 16 vCPUs (Intel Xeon), summing to 24 min.", "BoltzTraP2, band interpolation and Boltzmann transport (28 atoms, 24 bands, 446 irreducible k-points): 13 s on 4 vCPUs (Intel Xeon).", "Together these used 6.3 vCPU-hours."]}}